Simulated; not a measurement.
{"property": "adsorption energy", "adsorbate": "AlMe2Cl", "adsorbate_name": "chlorodimethylaluminium", "adsorbate_formula": "C2H6AlCl", "surface": "a free monolayer of WSe₂", "series": ["Adsorption of the methylaluminium chlorides on a free monolayer of WSe₂, changing the number of Cl", "Adsorption of compounds of Al on a free monolayer of WSe₂, changing the ligands", "Adsorption of AlMe2Cl on layered materials, changing the material"], "definition": "The energy of the slab with one adsorbate, less those of the relaxed clean slab and the free adsorbate, so that a negative one means binding. It has no zero-point, thermal or spin–orbit term.", "method": "Plane-wave PAW DFT, with a dipole correction and Gaussian smearing of 0.01 eV, extrapolated to none. r²SCAN+rVV10 relaxed the slabs at a cutoff of 570 eV with a shifted 2×2 mesh. rev-vdW-DF2, RPBE-D3, HSE06-D3 and ωB97M-V are self-consistent single points on those structures, at 510 eV (570 for ωB97M-V). D3 is the dftd3 library's, with zero damping for RPBE and Becke–Johnson damping for HSE06. The free adsorbate is in a box, at Γ, relaxed from a conformer that the learned potential OrbMol chose. The DFT code's cutoffs are the middle of a smooth edge, and its single points have its search for lower electronic states. The slab's runs have no spin, and that with the adsorbate was tested for a magnetic state.", "slab": "The sheet has the bulk crystal's lattice, and one atom is held so that it can't drift. Its cell has 32 Se and 16 W, and one adsorbate on one side, which is 0.66 per nm².", "search": "The learned potential PET-MAD with D3 and another learned potential proposed poses from 240 starts and 48 further moves. DFT took a few steps in 10 trials, and went on to relax 2. The search was for the whole molecule, and didn't look for its reactions, whose products may lie much lower. Starts were put in contact, so a barrier may lie between the gas and a structure here.", "known_errors": "Against 9 measured energies of hydrocarbons, N₂ and CO on graphite or graphene, r²SCAN+rVV10 passed our check. It missed them by 0.01 eV on average (3% of their mean), and changes between like cases by 0.02 eV (7%). The other methods' errors in the energies were 6% in rev-vdW-DF2 and 6% in RPBE-D3. None of those adsorbates had Al or Cl, so this case counts as unchecked. In 76 adsorptions of molecules on silicon and, less often, its oxide and nitride, mostly weak ones, the mean differences from our values corrected to CCSD(T) were 8% (0.05 eV) for r²SCAN+rVV10, 10% for rev-vdW-DF2, 12% for ωB97M-V, 15% for RPBE-D3 and 17% for HSE06-D3. In 70 random cases, two searches that were at least as thorough as this one differed by over 0.05 eV in five (by up to 1.2 eV, or about 50%), and in a sixth only one of them found a minimum with the molecule whole. So a lower structure is missed in a few per cent or more. In 25 cases, 1.3 to 2 times the area moved the energy by 0.02 eV on average (1%), and 0.19 at most. In 27 cases on nine crystalline faces, a slab half as thick again moved it by 0.01 eV on average (1%) and 0.08 at most, but on rutile TiO₂(110) the thickness moved it by up to 0.3 eV (12%).", "notes": ["The energies count from a single molecule, but its vapour can be largely dimers or larger clusters, from which it would bind less strongly."], "adsorption_energy_eV": {"r²SCAN+rVV10": -0.57, "rev-vdW-DF2": -0.52, "RPBE-D3": -0.67, "HSE06-D3": -0.9, "ωB97M-V": -0.65}, "agreement": "The 5 functionals agree on the sign. They span 0.38 eV, or 67% of r²SCAN+rVV10's value.", "the_same_from_half_of_[AlMe2Cl]2_eV": {"r²SCAN+rVV10": 0.15, "rev-vdW-DF2": 0.12, "RPBE-D3": -0.09, "HSE06-D3": -0.19, "ωB97M-V": 0.04}, "log10_of_the_desorption_rate_per_s": {"about": "Only an estimate, which takes the binding energy for the barrier. Its prefactor of 1e16 per second is assumed, and could be off by two or three powers of ten. Each 0.1 eV of error in the energy is about another, and r²SCAN+rVV10 mostly binds too strongly, so the true rate is probably higher, and may lie outside the range. A reaction may come first.", "150 °C": {"r²SCAN+rVV10": 9, "range_over_the_functionals": [5, 10]}, "300 °C": {"r²SCAN+rVV10": 11, "range_over_the_functionals": [8, 11]}}, "in_r²SCAN+rVV10": {"geometry": {"about": "A bond here is a distance within 0.4 Å of the sum of two covalent radii, or 0.3 Å with H, and a partial one within about 0.7 Å.", "binding": "Its Al is near enough to the surface's Se for a long or partial bond.", "bonds_to_the_surface": {"adsorbate Al (which had bonds to 2 C and 1 Cl) to surface Se (which had bonds to 3 W)": {"ang": [2.9], "bond_index_ICOBI": [0.28]}}, "height_of_its_lowest_Al_over_the_outermost_Se_ang": 2.91, "its_most_changed_bonds_free_and_adsorbed_ang": {"Al–Cl": [[2.112, 2.137]]}, "angles_free_and_adsorbed_deg": {"at its bonded Al": [[116.4, 116.5, 127.1], [114.8, 115.4, 123.4]]}, "largest_move_in_the_slab_but_for_H_ang": {"Se": 0.03}, "shortest_distance_to_its_periodic_images_ang": 8.33}, "parts_of_the_energy_eV": {"straining_the_slab": 0.01, "straining_the_adsorbate": 0.12, "joining_the_two_in_those_shapes": -0.7}, "rVV10's_term_within_the_whole_eV": -0.34, "bader_charges_e": {"net_on_the_adsorbate's_atoms": -0.02, "at_its_closest_bonds_before_and_after": {"adsorbate Al (which had bonds to 2 C and 1 Cl)": [2.36, 2.36], "surface Se (which had bonds to 3 W)": [-0.59, -0.72]}}, "dipole_of_the_free_adsorbate_debye": 2.09, "shift_of_the_vacuum_level_on_adsorption_eV": 0.31, "structure": {"about": "In Å, from the slab's nearest atom, with z along the outward normal.", "cell_ang": [[13.2, 0.0, 0.0], [-6.6, 11.431, 0.0], [0.0, 0.0, 24.0]], "adsorbate": ["Al 0.08 0.06 2.90", "C -1.43 1.24 3.23", "H -1.71 1.12 4.28", "H -2.32 1.00 2.64", "H -1.20 2.29 3.07", "C 1.93 0.58 3.23", "H 2.25 1.47 2.69", "H 2.64 -0.22 3.02", "H 2.00 0.81 4.29", "Cl -0.32 -2.03 3.12"], "nearest_atoms_of_the_slab": ["Se 0.00 0.00 0.00", "Se -3.31 -0.01 0.00", "Se 1.65 2.87 0.00", "Se 3.31 -0.01 -0.01", "Se -1.66 2.87 0.00", "Se -1.67 -2.87 0.00", "Se 1.65 -2.87 0.00", "Se 4.95 2.86 -0.01", "Se -4.96 2.86 -0.01", "W -1.66 0.96 -1.66"]}}, "orbital_levels_from_the_vacuum_eV": {"about": "A thin slab's edges differ from a thick crystal's, and may be those of either face. An empty level within 1.2 eV of the vacuum is left out.", "r²SCAN+rVV10": {"clean_slab_over_the_whole_zone": {"highest_filled": -5.35, "lowest_empty": -3.65}, "free_adsorbate": {"highest_filled": -6.88}, "clean_slab_on_the_mesh": {"highest_filled": -5.4, "lowest_empty": -3.58}, "with_the_adsorbate_on_the_mesh": {"highest_filled": -5.71, "lowest_empty": -3.89, "shares_of_those_on_the_adsorbate": [0.0, 0.0]}}, "HSE06": {"clean_slab_over_the_whole_zone": {"highest_filled": -5.48, "lowest_empty": -3.44}, "free_adsorbate": {"highest_filled": -7.51}, "clean_slab_on_the_mesh": {"highest_filled": -5.54, "lowest_empty": -3.36}, "with_the_adsorbate_on_the_mesh": {"highest_filled": -5.87, "lowest_empty": -3.69, "shares_of_those_on_the_adsorbate": [0.0, 0.0]}}}, "runs_below": "They are those on the slab with its adsorbate, and any that ran out of memory. The references' had like inputs, and are left out with their warnings. The first steps were stopped after six on purpose, which the DFT code can call a failure.", "run_times": ["relaxations with a learned potential, and not DFT (58 atoms): 53 s on one shared H100.", "search for poses with the learned potential PET-MAD-S 1.6.0 and D3 (58 atoms): 561 s on 16 vCPUs (AMD EPYC).", "r²SCAN+rVV10 first steps from several poses in the DFT code, 3 runs (58 atoms): 491 to 946 s each on 8 vCPUs (AMD EPYC).", "r²SCAN+rVV10 single point, 2 runs (58 atoms): 470 to 578 s each on 16 vCPUs (AMD EPYC).", "rev-vdW-DF2 and RPBE single points (58 atoms): 71 s on 8 vCPUs (AMD EPYC).", "HSE06 single point (58 atoms): 22 s on one H200.", "ωB97M-V single point (58 atoms): 63 s on one H200.", "run in the DFT code that needed more memory: 62 s on 8 vCPUs (AMD EPYC)."]}